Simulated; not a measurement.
{"step": "MoH2(cyclo[CCHCHCHCH])(Cp)* → MoH2(Cp)* + cyclo[CCHCHCHCH]*", "abbreviations": {"Cp": "cyclopentadienyl, C5H5"}, "face": "Mo₅Si₃(110)", "about": "Part of a network of reactions for the thermal atomic layer deposition of Mo5Si3 on itself. The slab was cut from the crystal at rev-vdW-DF2's lattice (a = 9.661, c = 4.905 Å), and is 6.8 Å thick, with its lowest 39% of atoms held and Si outermost. In rev-vdW-DF2 it had the lowest surface energy of 18 endings of 3 low-index faces that aren't polar, each in its smallest cell, at chemical potentials midway between those of the film's equilibria with its two neighbouring solids. In rev-vdW-DF2's tests of this slab with Cl, CO and an adatom, a finer k-mesh than the energies' moved an energy of adsorption by up to 0.01 eV (0.7%), a wider cell (where the site was the same) by 0.010 eV (0.5%), and more held layers by 0.11 eV (5.8%), where the percentages are of those energies' mean size.", "method": "Plane-wave PAW DFT in our DFT code. rev-vdW-DF2 made the structures and vibrations, from starts that learned potentials proposed, and r²SCAN+rVV10, optB88-vdW and RPBE are single points on those structures. optB88-vdW is close kin to rev-vdW-DF2, so their agreement shows little, and RPBE has no dispersion, so it binds large fragments too weakly. A star marks what is adsorbed. Each fragment is alone in its cell on a clean face, where a film that grows is crowded and rough. Energies are electronic, with no zero-point energy unless they say so. The slab is Mo50Si40, with its lowest 35 atoms held, in a cell of 1.68 nm² by 25 Å, with a dipole correction. Its k-mesh is 2×2 shifted for structures and 3×3 shifted for energies, which are extrapolated from a Gaussian smearing of 0.2 eV. Each energy had a search for lower electronic states. rev-vdW-DF2's also tested for a magnet, and the other methods have spin only where it found one. Wavenumbers are with the slab held still, so by the reduced mass the stretch of a bond to one of its atoms is too low, by up to about half where that atom is much the lighter. Reactants and products are each at their lowest found, and apart, from runs that aren't among those timed here. Atoms count as bonded within 1.22 times the sum of their covalent radii plus 0.1 Å, and hollows of different stacking aren't told apart.", "search": "The learned potential PET-MAD began 32 scans, and refined the lowest, which it also tried at 24 other places. Another learned potential climbed from 32 copies of the lowest tops. DFT tried 3 of the lowest paths, and a lower one may exist. Moves between sites and conformers are taken to be faster than the step. One calculator jumped between all these structures, which is the likely cause of any warning on its trajectory's energy.", "known_errors": ["Against 15 barriers of small molecules on Ru, Rh, Ir and NiAl, derived from measurements (three are those of functionals that match molecular beams, one of them RPBE), the mean absolute error was 0.41 eV (46% of the mean size) in rev-vdW-DF2, 0.50 (55%) in r²SCAN+rVV10, 0.35 (39%) in optB88-vdW and 0.16 (18%) in RPBE. On average rev-vdW-DF2 put the 7 from the gas 0.56 eV (77%) too low, the 5 splittings on the surface 0.29 eV (31%) too low and the 3 recombinations 0.28 eV (22%) too high. In rev-vdW-DF2, 29 differences between them of over 0.2 eV (0.87 on average) were 58% off, and 86% had the right sign. So rev-vdW-DF2 missed our pass mark (0.2 eV and 25%, with differences under 50% off and 85% right in sign). RPBE met it. Trends between faces are barely tested. No measured case had a halogen, a precursor or a large ligand, or was on Mo or a silicide.", "In all 26 whole reactions that were checked against tabulated enthalpies (of metal halides, carbonyls and RuO₄), all four methods put the way from the gaseous precursor to the film too far uphill, by a mean 1.6 to 1.9 eV a molecule (47% to 57% of the mean size). Their spread doesn't show this error, and how it's shared among the steps is unknown.", "A random 162 steps were searched again on PET-MAD alone, about three times as hard and from another seed. In rev-vdW-DF2 its top was over 0.1 eV lower (about 14% of a typical barrier) in 24, and that much higher in 11. Only 10 of the lower ones were converged saddles that lead to the products, and those were at most 0.5 eV lower.", "As a test of the program alone, VASP made r²SCAN+rVV10 single points on the same structures for 1099 steps of smaller fragments without spin. Its barriers differed from our DFT code's by a mean 0.004 eV (0.6% of their mean size), and by at most 0.03."], "outcome": "The top is a saddle that was converged on DFT's forces, with a negative curvature along its mode. DFT relaxations from its two sides gave the structures before and after it. Those could stop at 0.05 eV/Å, so either may be a shelf and no true minimum.", "top_above_the_reactants_eV": {"rev-vdW-DF2": 0.5, "r²SCAN+rVV10": 0.4, "optB88-vdW": 0.45, "RPBE": 0.08, "range": "0.42 eV, 117% of their mean size (0.10 eV without RPBE)"}, "reaction_energy_eV": {"rev-vdW-DF2": -0.87, "r²SCAN+rVV10": -1.06, "optB88-vdW": -0.86, "RPBE": -1.23, "range": "0.37 eV, 37% of their mean size (0.20 eV without RPBE)", "signs": "agree"}, "rates": {"about": "By transition-state theory, at kT/h over the highest in free energy of the top and the two sides, with no tunnelling, diffusion or count of equivalent paths. Where two fragments meet, a constant is per site, and is to be multiplied by both coverages. The adsorbate's atoms vibrate harmonically on a rigid slab, with imaginary modes and those under 50 cm⁻¹ raised to that, which understates the entropy of what is loosely bound.", "°C": [200, 300, 400], "forward": {"rev-vdW-DF2_zero_point_change_to_the_top_eV": -0.02, "rev-vdW-DF2_prefactor_over_the_top_at_300_°C_per_s": "1.1e+13", "log10_rate_constant_per_s": {"rev-vdW-DF2": [7.9, 8.8, 9.4], "r²SCAN+rVV10": [8.9, 9.7, 10.2], "optB88-vdW": [8.4, 9.2, 9.8], "RPBE": [12.3, 12.4, 12.5], "range": [4.4, 3.6, 3.1], "range_without_RPBE": [1.0, 0.9, 0.8]}}, "backward": {"rev-vdW-DF2_zero_point_change_to_the_top_eV": 0.02, "rev-vdW-DF2_prefactor_over_the_top_at_300_°C_per_s": "5.5e+12", "log10_rate_constant_per_s": {"rev-vdW-DF2": [-2.1, 0.5, 2.3], "r²SCAN+rVV10": [-3.1, -0.3, 1.6], "optB88-vdW": [-1.5, 1.0, 2.8], "RPBE": [-1.5, 1.0, 2.7], "range": [1.6, 1.3, 1.2], "range_without_RPBE": [1.6, 1.3, 1.2]}}}, "in_rev-vdW-DF2": {"apart": {"MoH2(cyclo[CCHCHCHCH])(Cp)*": "Mo to 3 Mo and 3 Si; C to 1 Mo (×2); H to 1 Mo; H to 1 Si", "MoH2(Cp)*": "Mo to 3 Mo and 3 Si; H to 1 Mo (×2)", "cyclo[CCHCHCHCH]*": "C to 1 Mo and 1 Si; C to 1 Mo; C to 1 Si"}, "along_the_path": {"before": {"eV_against_the_top_on_the_structures_mesh": -0.39, "parting_Mo1–C12_Å": 2.3, "bonded": "Mo to 2 Mo and 3 Si; C to 1 Si (×2); H to 1 Mo; H to 1 Si"}, "top": {"eV_against_the_top_on_the_structures_mesh": 0.0, "parting_Mo1–C12_Å": 2.99, "bonded": "Mo to 3 Mo and 3 Si; C to 1 Si (×2); H to 1 Mo; H to 1 Si"}, "after": {"eV_against_the_top_on_the_structures_mesh": -0.19, "parting_Mo1–C12_Å": 3.58, "bonded": "Mo to 3 Mo and 3 Si; C to 2 Si; C to 1 Si; H to 1 Mo; H to 1 Si"}}, "at_the_top": {"bonds_to_the_slab_Å": {"Mo1–Si(s)": [2.49, 2.68, 2.71], "Mo1–Mo(s)": [3.14, 3.19, 3.29], "C12–Si(s)": [1.87], "C19–Si(s)": [2.0], "H21–Mo(s)": [1.89], "H22–Si(s)": [1.67]}, "own_bonds_Å": {"Mo1–C2": 2.32, "Mo1–C4": 2.32, "C2–C4": 1.43, "Mo1–C6": 2.31, "C4–C6": 1.43, "Mo1–C8": 2.33, "C6–C8": 1.43, "Mo1–C10": 2.32, "C2–C10": 1.43, "C8–C10": 1.43, "C12–C13": 1.39, "C13–C15": 1.43, "C15–C17": 1.38, "C12–C19": 1.51, "C17–C19": 1.47, "Mo1–H21": 1.83, "Mo1–H22": 1.8}, "bader_charge_e": -1.38, "bader_charges_e": {"Mo1": 0.88, "C2": -0.12, "C4": -0.11, "C6": -0.13, "C8": -0.13, "C10": -0.11, "C12": -0.75, "C13": -0.04, "C15": -0.03, "C17": -0.04, "C19": -0.52}, "work_function_eV": {"clean": 4.94, "with_it": 4.12}, "d_band_centre_of_the_bonded_atoms_when_clean_eV": -0.35, "largest_move_of_a_slab_atom_Å": 0.22, "wavenumbers_cm-1": "110i 64 65 76 97 102 135 148 175 189 269 341 352 356 362 519 554 575 584 595 632 729 793 808 809 812 819 821 832 839 867 895 904 907 969 986 992 1009 1036 1047 1048 1081 1104 1173 1195 1224 1239 1281 1329 1342 1347 1352 1359 1389 1406 1407 1487 3001 3094 3106 3107 3127 3132 3137 3149 3153", "structure_Å": "Mo1 0.00 0.00 1.06; C2 -0.31 -0.37 3.33; H3 -1.22 -0.06 3.83; C4 -0.07 -1.63 2.71; H5 -0.76 -2.47 2.65; C6 1.25 -1.61 2.15; H7 1.74 -2.44 1.65; C8 1.84 -0.34 2.45; H9 2.85 -0.04 2.19; C10 0.87 0.42 3.17; H11 1.02 1.43 3.56; C12 -2.66 1.19 1.77; C13 -3.04 2.20 2.63; H14 -2.63 3.21 2.64; C15 -4.17 1.77 3.40; H16 -4.68 2.38 4.15; C17 -4.54 0.50 3.01; H18 -5.35 -0.10 3.42; C19 -3.62 0.05 1.96; H20 -3.21 -0.97 2.10; H21 -1.45 -1.08 0.77; H22 0.14 1.74 1.50; Mo(s) -0.39 0.91 -1.97; Si(s) 0.85 -1.20 -0.95; Mo(s) 2.28 1.17 -0.99; Mo(s) -1.99 -1.23 -1.03; Si(s) 0.16 2.49 0.01; Si(s) -2.04 1.39 0.02; Si(s) -4.19 -0.01 0.05"}}, "notes": ["Whatever has over nine atoms other than H is in a wider cell than the rest. Each energy is taken against its own cell's clean slab."], "run_times": ["a search for a fragment's poses with the learned potential PET-MAD (112 atoms): 2,330 s on 16 vCPUs (Intel Xeon).", "a search for a step's saddles with the learned potential PET-MAD (112 atoms): 2,627 s on 16 vCPUs (AMD EPYC).", "rev-vdW-DF2 search for a saddle and its ends in our DFT code, with the learned potential PET-MAD choosing the steps, 2 runs (112 atoms): 730 to 4,534 s each on 16 vCPUs (Intel Xeon).", "rev-vdW-DF2 relaxation of a slab in our DFT code (90 atoms): 49 s on 16 vCPUs (AMD EPYC).", "rev-vdW-DF2 single point on a slab in our DFT code, with a search for lower electronic states, 3 runs (90 to 112 atoms): 79 to 1,559 s each on 16 vCPUs (AMD EPYC, Intel Xeon).", "r²SCAN+rVV10 single point on a slab in our DFT code, with a search for lower electronic states, 2 runs (90 to 112 atoms): 182 to 235 s each on 16 vCPUs (AMD EPYC).", "optB88-vdW single point on a slab in our DFT code, with a search for lower electronic states, 2 runs (90 to 112 atoms): 77 to 248 s each on 16 vCPUs (AMD EPYC, Intel Xeon).", "RPBE single point on a slab in our DFT code, with a search for lower electronic states, 2 runs (90 to 112 atoms): 86 to 100 s each on 16 vCPUs (AMD EPYC).", "searches for saddles and their ends with a learned potential, and not DFT (112 atoms): 45 s on one shared H100.", "rev-vdW-DF2 force constants of an adsorbate by finite differences in our DFT code, 4 runs (112 atoms): 1,181 to 2,655 s each on 16 vCPUs (Intel Xeon)."]}